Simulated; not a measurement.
{"formula": "K3Be2PaO6", "space_group": "P-3m1", "property": "orbital make-up of the electronic states", "method": {"name": "r²SCAN, with Löwdin's projections of the states", "program": "our DFT code", "known_error": "In our tests on 61 crystals, our DFT code and VASP agreed within 0.05 eV on a centre and 1 point on a share nine times in ten, but another choice of orbitals often changes a share by 10 to 60% of itself, and typically moves a centre by 0.1 eV, or by 0.3 for an early metal's d and 0.7 for a metal's p."}, "notes": ["Our DFT code projects the states on free atoms' orbitals, made orthogonal by Löwdin's method, and our own script averages over energy, so counts and shares are approximate.", "A shell's centre is the mean energy of the middle 80% of its filled states, over all its element's atoms, and its marks are the means around their 10% and 90% points. Its count includes its share of the bonds, so a formally empty shell has one too.", "What a shell has below the lowest energy that is counted, as in the 2s bands of N, O and F, is left out, so its count can be short.", "Energies are from the valence-band top, and states are counted down to −12 eV, or −17 for K 3p. A shell may have gaps between its marks, so its centre is a mean and needn't be a level. Weight in a distant band can pull a mark far out, and the centre too.", "In reality the 5f states of Pa are much changed by spin–orbit coupling and by correlation, which are left out, so their figures are only a rough guide.", "The shares of the highest filled and the lowest empty state are means over any states that are degenerate with them. Those within 0.3 eV can differ, since a flatter band nearby can outweigh that state.", "The rest of the states lies in shells that aren't named, such as most elements' outer s, or in no orbital, as between the atoms. Most metals' empty p shells aren't projected on, so their neighbours' counts and shares take in part of that weight.", "The d shell of Pa is wide enough to take in part of the neighbours' states, so its weight in the filled states can be too high.", "The remaining notes are on the crystal's structure and ground state.", "Few compounds of Pa have been made, so a missing competing phase is likelier than usual.", "Where empty 5f levels set the gap, that in r²SCAN can be far narrower than a hybrid functional's, and we haven't tested it against measurement."], "values": {"filled_shells": {"K 3p": {"electrons_per_atom": 5.9, "centre_eV": -12.47, "lower_mark_eV": -12.8, "upper_mark_eV": -12.3}, "Pa 6d": {"electrons_per_atom": 1.7, "centre_eV": -2.86, "lower_mark_eV": -4.0, "upper_mark_eV": -1.6}, "Pa 5f": {"electrons_per_atom": 1.5, "centre_eV": -1.73, "lower_mark_eV": -3.0, "upper_mark_eV": -0.9}, "O 2p": {"electrons_per_atom": 4.9, "centre_eV": -1.88, "lower_mark_eV": -3.7, "upper_mark_eV": -0.5}}, "shares_within_0.3_eV_of_the_valence_band_top_percent": {"O 2p": 96, "the rest": 3}, "shares_within_0.3_eV_of_the_conduction_band_bottom_percent": {"Pa 5f": 94, "the rest": 6}, "shares_of_the_highest_filled_state_percent": {"O 2p": 99, "the rest": 1}, "shares_of_the_lowest_empty_state_percent": {"Pa 5f": 80, "O 2p": 1, "the rest": 19}}, "structure": {"cell": {"a": 5.685, "c": 6.906}, "sites": [["K", "1a", 0, 0, 0], ["K", "2d", "1/3", "2/3", 0.2614], ["Be", "2d", "1/3", "2/3", 0.6965], ["Pa", "1b", 0, 0, 0.5], ["O", "6i", 0.1766, 0.8234, 0.692]], "relaxed_in": "r²SCAN", "starting_structure": "a calculated one from the Alexandria database"}, "ground_state": {"method": "r²SCAN", "program": "our DFT code", "energy_above_hull_meV_per_atom": 54, "magnetic_order": "none"}, "notes_on_the_results": {"notes": ["The highest energy at which K 3p holds most of the states is −12.20 eV, and the next band begins 7.85 eV above that."]}, "run_times": {"this_property": ["Our DFT code, r²SCAN single point with density of states (12 atoms, 100 k-points, 968-point k-mesh for the density of states): 12 s on 16 vCPUs (Intel Xeon)."]}}